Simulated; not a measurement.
{"formula": "Na2BaSi4", "space_group": "Ima2", "property": "orbital make-up of the electronic states", "method": {"name": "r²SCAN, with Löwdin's projections of the states", "program": "our DFT code", "known_error": "In our tests on 61 crystals, our DFT code and VASP agreed within 0.05 eV on a centre and 1 point on a share nine times in ten, but another choice of orbitals often changes a share by 10 to 60% of itself, and typically moves a centre by 0.1 eV, or by 0.3 for an early metal's d and 0.7 for a metal's p."}, "notes": ["Our DFT code projects the states on free atoms' orbitals, made orthogonal by Löwdin's method, and our own script averages over energy, so counts and shares are approximate.", "A shell's centre is the mean energy of the middle 80% of its filled states, over all its element's atoms, and its marks are the means around their 10% and 90% points. Its count includes its share of the bonds, so a formally empty shell has one too.", "Energies are from the valence-band top, and states are counted down to −17 eV. A shell may have gaps between its marks, so its centre is a mean and needn't be a level. Weight in a distant band can pull a mark far out, and the centre too.", "The shares of the highest filled and the lowest empty state are means over any states that are degenerate with them. Those within 0.3 eV can differ, since a flatter band nearby can outweigh that state.", "The rest of the states lies in shells that aren't named, such as most elements' outer s, or in no orbital, as between the atoms. Most metals' empty p shells aren't projected on, so their neighbours' counts and shares take in part of that weight.", "The empty d shell of Ba is projected on for the shares, and not for the counts.", "The d shell of Ba is wide enough to take in part of the neighbours' states, so its weight in the filled states can be too high.", "These states are calculated without spin–orbit coupling, which would split Ba 5p.", "The remaining notes are on the crystal's structure and ground state.", "The gap in r²SCAN is typically 20 to 30% too narrow, by our tests."], "structure": {"cell": {"a": 9.521, "b": 18.062, "c": 8.566}, "sites": [["Na", "4a", 0, 0, 0], ["Na", "4b", 0.25, 0.1243, 0.1659], ["Na", "8c", 0.0331, 0.226, 0.5021], ["Ba", "4a", 0, 0, 0.4995], ["Ba", "4b", 0.25, 0.6669, 0.3312], ["Si", "4b", 0.25, 0.0273, 0.7777], ["Si", "4b", 0.25, 0.1187, 0.5752], ["Si", "4b", 0.25, 0.5468, 0.7246], ["Si", "4b", 0.25, 0.635, 0.9376], ["Si", "8c", 0.1214, 0.6596, 0.7043], ["Si", "8c", 0.1222, 0.1405, 0.8106]], "relaxed_in": "r²SCAN", "starting_structure": "a measured one from the Crystallography Open Database"}, "values": {"filled_shells": {"Ba 5p": {"electrons_per_atom": 6.0, "centre_eV": -13.4, "lower_mark_eV": -13.6, "upper_mark_eV": -12.8}, "Si 3p": {"electrons_per_atom": 3.1, "centre_eV": -2.19, "lower_mark_eV": -7.4, "upper_mark_eV": -0.6}}, "shares_within_0.3_eV_of_the_valence_band_top_percent": {"Si 3p": 88, "Ba 5d": 5, "the rest": 7}, "shares_within_0.3_eV_of_the_conduction_band_bottom_percent": {"Si 3p": 39, "Ba 5d": 36, "the rest": 25}, "shares_of_the_highest_filled_state_percent": {"Si 3p": 92, "Ba 5d": 3, "the rest": 6}, "shares_of_the_lowest_empty_state_percent": {"Ba 5d": 52, "Si 3p": 42, "the rest": 5}}, "ground_state": {"method": "r²SCAN", "program": "our DFT code", "energy_above_hull_meV_per_atom": 0, "magnetic_order": "none"}, "notes_on_the_results": {"notes": ["The highest energy at which Ba 5p holds most of the states is −13.03 eV, and the next band begins 1.60 eV above that."]}, "run_times": {"this_property": ["Our DFT code, r²SCAN single point with density of states, 2 runs (28 atoms, 4×4×4 k-mesh, 7×7×7 k-mesh for the density of states): 1.8 to 2.2 min each on 16 vCPUs (AMD EPYC).", "Of these, the runs added for the analysis of the shells (methods run: r²SCAN) used 35 vCPU-minutes.", "Of these, the runs added for the analysis of the band edges (methods run: r²SCAN) used 29 vCPU-minutes.", "A calculation may also rest on runs that weren't added for it."]}}